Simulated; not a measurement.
{"formula": "LaCuZn", "space_group": "P-6m2", "property": "relaxed structure and formation energy", "method": {"name": "r²SCAN", "program": "dft", "known_error": "On alloys and other crystals with few anions or none in our tests, it missed measured formation enthalpies by 0.05 eV per atom and volumes by 1.5% on average. Its competing phases and elements may have used any of our builds. Put on one zero, their energies agreed within 0.13 meV per atom in nine of ten, but about one magnetic run in fifty ended in another state."}, "notes": ["A learned potential took the relaxation's first steps, and DFT finished it. No distortion of lower symmetry was looked for, except any that an order of spins or orbitals brings, so the crystal may be unstable against one.", "The hull is built from a list of measured and predicted phases of these elements, in the same method. Most of those were relaxed by a learned potential and then loosely by DFT, which in a few left the potential's cell as it was.", "In our tests the cohesive energies of 22 transition metals missed by 0.4 eV per atom on average, and a compound carries its elements' errors in proportion.", "The states at the Fermi level are averaged over about 0.1 eV.", "The formation energy is relative to double hcp La, fcc Cu and hcp Zn."], "structure": {"cell": {"a": 4.461, "c": 3.764}, "sites": [["La", "1a", 0, 0, 0], ["Cu", "1d", "1/3", "2/3", 0.5], ["Zn", "1f", "2/3", "1/3", 0.5]], "relaxed_in": "r²SCAN", "before_relaxation": {"source": "a calculated one from the Alexandria database", "space_group": "P-6m2", "cell": {"a": 4.499, "c": 3.752}, "sites": [["La", "1a", 0, 0, 0], ["Cu", "1d", "1/3", "2/3", 0.5], ["Zn", "1f", "2/3", "1/3", 0.5]]}}, "values": {"formation_energy_eV_per_atom": -0.277, "energy_above_hull_meV_per_atom": 20, "cohesive_energy_eV_per_atom": 3.38, "band_gap_eV": 0.0, "states_at_fermi_level_per_eV_per_atom": 0.78, "unenhanced_sommerfeld_coefficient_mJ_per_K2_per_mol_of_atoms": 1.83, "density_g_per_cm3": 6.86, "volume_Å3_per_atom": 21.62, "magnetic_order": "none", "dimensions_of_bonding": 3, "is_polar": false, "nearest_neighbours_Å": {"Cu–Zn": 2.58, "La–Zn": 3.19}, "neighbours": {"La": "6 Zn at 3.19 Å, 6 Cu at 3.19 Å and 2 La at 3.76 Å", "Cu": "3 Zn at 2.58 Å and 6 La at 3.19 Å", "Zn": "3 Cu at 2.58 Å and 6 La at 3.19 Å"}, "shortest_distances_of_other_pairs_Å": {"Cu–Cu": 3.76, "Zn–Zn": 3.76}, "lowest_mixture_of_other_formulas": [{"formula": "LaCu2", "space_group": "P6/mmm", "share_of_atoms": 0.5, "formation_energy_eV_per_atom": -0.195, "structure_is_from": "the Materials Project"}, {"formula": "LaZn2", "space_group": "Imma", "share_of_atoms": 0.5, "formation_energy_eV_per_atom": -0.4, "structure_is_from": "the Materials Project"}], "energy_above_that_mixture_meV_per_atom": 20}, "notes_on_the_results": {"notes": ["Another structure of this formula, one from Alexandria in space group Pnma, lies 13 meV per atom below the crystal. That structure has a formation energy of −0.290 eV per atom and 20.9 Å³ per atom, and is listed with 12 atoms in its primitive cell. On its own mesh of k-points, that structure's gap is zero in r²SCAN.", "No lower state came from starting with parallel or opposed spins. The first, coarse run had moments, which died in the relaxation."]}, "run_times": {"relaxation_and_ground_state": ["The learned potential PET-MAD, first guess at the structure, which DFT may not use (3 atoms): 9 s on 4 vCPUs (AMD EPYC).", "r²SCAN single point, 9 runs: from 6 s (3 atoms, 150 k-points, spin-polarised) to 33 s (6 atoms, 320 k-points, spin-polarised, light settings) on 4 vCPUs, summing to 1.8 min.", "r²SCAN relaxation, 2 runs (3 atoms, 810 k-points, spin-polarised, 6 steps): 34 to 42 s each on 4 vCPUs (Intel Xeon).", "r²SCAN relaxation (3 atoms, 4,050 k-points, 6 steps): 8 s on 16 vCPUs (AMD EPYC).", "r²SCAN single point with band energies (3 atoms, 891 k-points, bands at 282 k-points): 6 s on 4 vCPUs (AMD EPYC).", "Together these used 16 vCPU-minutes."]}}